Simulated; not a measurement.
{"material": "amorphous As₂₈S₅₁Se₂₁", "nominal_atomic_percent": {"As": 28.0, "S": 51.0, "Se": 21.0}, "how_its_cells_were_made": "A learned potential (a NEP) cooled 6 melts of about 100 atoms (starting temperature 1200 K) at 0.7 K/ps, under 0.3 GPa, and another, PET-MAD, annealed them. VASP, in r²SCAN+rVV10 without spin, then relaxed each glass's atoms and volume at 0 K. The melts were cooled under a load, which was chosen to bring six trial glasses near their measured densities. So fast a quench leaves more disorder than a real glass has, and the composition may really crystallise or unmix.", "cell": "Number 4 of 6. One cell's values scatter about the glass's.", "atoms_in_the_cell": {"As": 28, "S": 51, "Se": 21}, "structure": {"method": "A learned potential's quench, last relaxed in r²SCAN+rVV10 by our DFT code.", "cubic_cell_side_angstrom": 14.029, "positions_angstrom": {"As": [[12.08, 9.39, 3.38], [3.49, 4.78, 1.92], [10.5, 6.32, 2.64], [1.46, 8.87, 3.65], [0.39, 4.49, 8.37], [2.63, 0.25, 9.66], [8.21, 9.79, 8.32], [13.96, 1.87, 1.93], [13.88, 9.34, 0.34], [10.28, 11.42, 11.04], [6.97, 4.1, 7.54], [3.64, 11.72, 6.16], [11.63, 1.96, 9.34], [12.48, 4.11, 12.08], [4.27, 11.22, 10.85], [6.35, 0.29, 1.37], [7.84, 13.29, 12.26], [2.83, 6.73, 6.63], [13.88, 13.71, 13.72], [7.58, 12.92, 8.99], [7.78, 0.73, 4.8], [7.82, 9.62, 4.72], [13.45, 10.9, 9.26], [10.66, 6.31, 13.6], [7.23, 9.82, 12.55], [0.97, 4.41, 4.84], [9.2, 3.63, 3.93], [1.84, 4.48, 11.4]], "S": [[7.1, 2.84, 4.56], [6.31, 7.75, 12.96], [4.37, 10.3, 4.55], [12.3, 1.08, 0.54], [10.01, 12.74, 12.83], [4.88, 10.1, 8.97], [0.71, 13.29, 5.09], [13.23, 13.08, 8.63], [1.3, 11.63, 6.15], [2.53, 12.0, 9.66], [7.37, 6.85, 0.44], [9.33, 0.75, 2.99], [9.24, 4.43, 6.91], [9.24, 13.02, 7.45], [12.8, 10.77, 1.73], [10.14, 8.58, 2.53], [6.95, 5.4, 9.37], [3.29, 9.31, 11.63], [0.88, 7.89, 1.67], [13.86, 2.54, 9.41], [2.07, 5.97, 13.1], [8.55, 5.39, 13.64], [1.65, 4.58, 0.55], [5.08, 3.51, 0.95], [8.47, 5.72, 3.42], [5.83, 5.45, 6.04], [12.23, 13.95, 10.24], [11.2, 11.17, 4.56], [7.6, 1.04, 13.6], [3.21, 9.67, 13.65], [6.26, 10.9, 1.55], [9.02, 2.49, 1.98], [10.94, 2.54, 11.44], [8.01, 10.44, 0.58], [0.57, 5.89, 10.07], [8.24, 0.51, 10.41], [9.53, 8.46, 5.74], [12.46, 8.07, 8.14], [1.85, 8.65, 7.32], [5.33, 12.46, 0.55], [8.58, 7.75, 7.39], [3.64, 4.8, 10.07], [2.1, 0.65, 5.68], [11.52, 6.08, 11.48], [6.48, 8.98, 9.63], [11.71, 9.98, 8.1], [4.85, 0.85, 9.7], [0.83, 1.46, 12.61], [1.59, 10.87, 14.0], [6.9, 10.54, 6.57], [11.64, 4.34, 0.15]], "Se": [[13.6, 5.2, 3.1], [11.85, 5.88, 4.6], [10.24, 5.03, 8.8], [1.12, 13.77, 1.74], [13.58, 2.61, 5.67], [5.79, 0.08, 7.85], [12.57, 10.85, 11.49], [3.03, 10.55, 2.82], [9.43, 9.2, 11.78], [9.18, 11.47, 3.79], [13.9, 8.04, 6.45], [2.99, 7.09, 4.17], [3.86, 13.67, 4.77], [12.48, 1.62, 3.82], [4.24, 1.44, 1.03], [8.57, 4.16, 10.25], [2.76, 3.55, 8.51], [2.59, 3.15, 3.48], [2.83, 0.78, 12.04], [9.35, 1.03, 6.66], [5.13, 7.24, 7.13]]}}, "density": {"method": "The volume that VASP's r²SCAN+rVV10 gave after the learned potential's quench.", "known_error": "It was about 4% under the measured density in 32 chalcogenide glasses and films.", "g_per_cm3": 3.24}, "thermal_conductivity": {"method": "Calculated by the harmonic theory of Allen and Feldman, in r²SCAN+rVV10 without spin, by our plane-wave PAW DFT code. That relaxed the cell's atoms again at its volume, to 0.003 eV/Å, and found its force constants by perturbation theory, at 300 eV and Γ. They were interpolated to 4×4×4 wavevectors, with the long-ranged forces of the Born charges. A mode's diffusivity sums its couplings to the others by the heat flux, and we gave that sum's delta function a Gaussian's standard deviation of 0.52 meV, which is four spacings of the lower half of the modes. The modes have Bose–Einstein statistics, and the structure is frozen at every temperature. Anharmonicity, the long free paths of sound waves, any electrons' heat and a film's interfaces are left out.", "known_error": "It usually reads low, and it failed its check on changes. For about 35 chalcogenide glasses and films at room temperature, it gave a median of about 0.75 of the measured value, and 0.6 to 1.15 for eight in ten. Most bulk selenides read about 0.7, as did Ge₂Sb₂Te₅, the best-measured film, while one laboratory's films and two Te-rich glasses mostly read high. It followed the changes among bulk Ge–Ga–Se glasses, but among like tellurides it did worse than assuming none. Other temperatures are unchecked, and many such glasses soften or crystallise below 600 K.", "at_300_k_w_per_m_k": 0.15, "along_x_y_and_z_at_300_k_w_per_m_k": [0.14, 0.151, 0.157], "by_temperature_w_per_m_k": {"100 K": 0.133, "150 K": 0.142, "200 K": 0.146, "250 K": 0.148, "300 K": 0.15, "400 K": 0.151, "500 K": 0.152, "600 K": 0.152}}, "dielectric_response": {"method": "Perturbation theory in r²SCAN+rVV10 by our DFT code, on one shifted k-point, with the ions' part from the harmonic modes at Γ. One soft mode can dominate that part in a cell.", "known_error": "These weren't checked against measurements, and defect levels in a quenched cell's gap can inflate them. In 99 chalcogenide cells the electronic constant was a median 6% above that of a method in VASP, and the static one 9%.", "electronic_dielectric_constant": 6.12, "static_dielectric_constant": 7.9, "mean_born_charges_e": {"As": 1.7, "S": -0.75, "Se": -0.45}}, "run_times": ["r²SCAN+rVV10 relaxation, perturbation theory with a field and Allen–Feldman sums in our DFT code (100 atoms): 782 s on 16 vCPUs (AMD EPYC)."]}